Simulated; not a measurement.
{"formula": "AlAsO4", "space_group": "I-4", "property": "surface energy and band edges", "of": {"face": "(1 0 1)", "terminations": ["half a plane of O, with AlO at 1.62 Å beneath it as cut", "half a plane of O, with AsO at 1.54 Å beneath it as cut"]}, "method": {"name": "r²SCAN on a slab", "program": "dft"}, "notes": ["The cut leaves half of one plane on each side, and a face that ends in a whole plane can have very different values.", "The cut breaks 2.2 Al–O (1.75 Å) and 2.2 As–O (1.67 Å) bonds per nm², for the two new faces together.", "The slab's two sides differ, so its energy and stress are their means, and any pair of numbers is in the order of the terminations.", "The slab is bare and stoichiometric. A learned potential (PET-OMat) chose its cut.", "The remaining notes are on the crystal's structure and ground state.", "A real form can lie above another if it is made at high pressure or temperature. DFT can also misrank two forms, as r²SCAN puts rutile above anatase, and hcp Co above bcc.", "The gap in r²SCAN is typically 20 to 30% too narrow, by our tests."], "caution": "Some of these results are doubtful; see the notes after them.", "structure": {"cell": {"a": 5.088, "c": 7.556}, "sites": [["Al", "2a", 0, 0, 0], ["As", "2c", 0, 0.5, 0.25], ["O", "8g", 0.1268, 0.2587, 0.126]], "relaxed_in": "r²SCAN", "starting_structure": "a calculated one from the Materials Project", "slab": {"atoms": 72, "thickness_A": 25.3, "surface_cell": {"a": 5.22, "b": 8.89, "gamma": 91.6}}}, "values": {"mean_surface_energy_J_per_m2": null, "ionisation_energy_eV": null, "electron_affinity_eV": null}, "ground_state": {"method": "r²SCAN", "program": "dft", "energy_above_hull_meV_per_atom": 13, "magnetic_order": "none"}, "notes_on_the_results": {"notes": ["As cut, the slab has an electric field inside, from a polar cut or from charge that passes between its sides, and it wasn't relaxed. Another termination of this face needn't have one. Such a field tilts a slab's levels, and makes its energy depend on its thickness. So its figures are unreliable, and none is given as a value.", "The remaining notes are on the crystal's structure and ground state.", "The crystal lies 13 meV per atom above another structure of this formula, a measured one (COD 9008401) in space group P3_221."], "on_the_method": {"known_error": "None applies, since it gives no value."}}, "run_times": {"this_property": ["The learned potential PET-OMat, first guess at the structure, which DFT may not use (6 atoms): 9 s on 4 vCPUs (AMD EPYC).", "The learned potential PET-OMat, screening and relaxations of candidate slabs, 4 runs (at most 128 atoms): from 81 s (1 face) to 6.6 min (12 faces) on 16 vCPUs, summing to 12 min.", "r²SCAN relaxation in a fixed cell, 4 runs (12 k-points, cell with vacuum): from 14 s (30 atoms, 5 steps) to 30 s (42 atoms, 6 steps) on 16 vCPUs (AMD EPYC), summing to 96 s.", "r²SCAN single point, 7 runs: from 7 s (6 atoms, 120 k-points) to 27 s (30 atoms, 12 k-points, cell with vacuum) on 4 vCPUs (AMD EPYC), summing to 96 s.", "r²SCAN single point, 13 runs: from 12 s (30 atoms, 12 k-points, cell with vacuum) to 6.0 min (72 atoms, 77 k-points, cell with vacuum) on 16 vCPUs (AMD EPYC), summing to 16 min.", "r²SCAN single point with band energies, 2 runs (42 atoms, 12 k-points, cell with vacuum): 45 s (bands at 22 k-points) and 45 s (bands at 29 k-points) on 16 vCPUs (AMD EPYC).", "r²SCAN single point with band energies (6 atoms, 4×4×4 k-mesh, bands at 1 k-point): 5 s on 4 vCPUs (AMD EPYC).", "HSE06 single point (6 atoms, 4×4×4 k-mesh): 7 s on 16 vCPUs (AMD EPYC).", "HSE06 single point, 2 runs (30 atoms, 6 k-points, cell with vacuum): 37 to 39 s each on 16 vCPUs (AMD EPYC).", "Together these used 8.6 vCPU-hours.", "These runs were for 5 cuts of its faces together."]}}